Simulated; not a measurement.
{"formula": "BaSr3Sn2", "space_group": "Pmc2_1", "property": "electric field gradients and quadrupole couplings", "method": {"name": "r²SCAN", "program": "dft", "known_error": "In our tests on 74 crystals, 83 quadrupole couplings of various elements lay typically 10% from the measured ones, and within 25% four times in five, though small ones can be far off."}, "notes": ["The gradients are for atoms at rest. Vzz is the tensor's principal value of largest size. A coupling is the size of eQVzz/h, for the isotope's tabulated quadrupole moment Q (Stone, IAEA, INDC(NDS)-0833, 2021). A site's number counts its element's sites in the structure's order.", "Spin–orbit coupling is left out, which can move the gradients at and beside Sn. In our tests it moved some heavy elements' by next to nothing, and Bi's in Bi₂Se₃ by over half."], "caution": "The crystal's structure or ground state is in some doubt; see the notes after the results.", "values": {"sites": {"Ba": {"Vzz_1e21_V_per_m2": 5.96, "asymmetry": 0.32, "Vzz_axis": "at 13° to its shortest bond (to Sn)", "isotope": "137Ba", "quadrupole_coupling_size_MHz": 34.0, "highest_NQR_line_MHz": 17.3}, "Sr1": {"Vzz_1e21_V_per_m2": 2.42, "asymmetry": 0.24, "isotope": "87Sr", "quadrupole_coupling_size_MHz": 17.8, "highest_NQR_line_MHz": 2.96}, "Sr2": {"Vzz_1e21_V_per_m2": 2.13, "asymmetry": 0.12, "isotope": "87Sr", "quadrupole_coupling_size_MHz": 15.7, "highest_NQR_line_MHz": 2.61}, "Sr3": {"Vzz_1e21_V_per_m2": 1.97, "asymmetry": 0.56, "isotope": "87Sr", "quadrupole_coupling_size_MHz": 14.5, "highest_NQR_line_MHz": 2.36}, "Sn1": {"Vzz_1e21_V_per_m2": 0.68, "asymmetry": 0.66}, "Sn2": {"Vzz_1e21_V_per_m2": -3.78, "asymmetry": 0.66}}}, "structure": {"cell": {"a": 5.43, "b": 10.134, "c": 8.721}, "sites": [["Ba", "2a", 0, 0.07, 0], ["Sr", "2a", 0, 0.3279, 0.3704], ["Sr", "2b", 0.5, 0.178, 0.6709], ["Sr", "2b", 0.5, 0.4281, 0.0436], ["Sn", "2a", 0, 0.358, 0.7614], ["Sn", "2b", 0.5, 0.147, 0.2781]], "relaxed_in": "r²SCAN", "starting_structure": "a calculated one from the Alexandria database"}, "ground_state": {"method": "r²SCAN", "program": "dft", "energy_above_hull_meV_per_atom": 4, "magnetic_order": "none"}, "notes_on_the_results": {"notes": ["The remaining notes are on the crystal's structure and ground state.", "In r²SCAN, a gap as narrow as this crystal's is often half the real one, or less."]}, "run_times": {"this_property": ["r²SCAN single point with electric field gradients (12 atoms, 90 k-points): 47 s on 4 vCPUs (AMD EPYC)."]}}